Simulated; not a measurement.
{"formula": "Ca2InRhO6", "space_group": "P2_1/c", "property": "relaxed structure and formation energy", "method": {"name": "r²SCAN", "program": "dft", "known_error": "On oxides and halides in our tests, it missed measured formation enthalpies by 0.07 eV per atom and volumes by 1% on average. Its competing phases and elements may have used any of our builds. Put on one zero, their energies agreed within 0.13 meV per atom in nine of ten, but about one magnetic run in fifty ended in another state."}, "notes": ["A learned potential took the relaxation's first steps, and DFT finished it. No distortion of lower symmetry was looked for, except any that an order of spins or orbitals brings, so the crystal may be unstable against one.", "The hull is built from a list of measured and predicted phases of these elements, in the same method. Most of those were relaxed by a learned potential and then loosely by DFT, which in a few left the potential's cell as it was.", "In our tests the cohesive energies of 22 transition metals missed by 0.4 eV per atom on average, and a compound carries its elements' errors in proportion.", "A label such as O1 counts that element's sites, in the structure's order.", "Our list of phases has no other structure of this formula, so none was compared.", "Its gap is called direct or indirect in the zone of the magnetic cell, which is twice as large as the crystal's primitive cell and folds its bands.", "The calculation leaves out spin–orbit coupling, which is strong on Rh, and can change or remove the moments, and with them the order and any gap.", "r²SCAN can choose the wrong magnetic order, or give one to a crystal that really has none."], "caution": "Some of these results are doubtful; see the notes after them.", "values": {"formation_energy_eV_per_atom": -2.046, "energy_above_hull_meV_per_atom": 45, "cohesive_energy_eV_per_atom": 4.95, "band_gap_eV": 0.12, "gap_is_direct": false, "least_direct_gap_eV": 0.17, "density_g_per_cm3": 5.39, "volume_Å3_per_atom": 12.14, "magnetic_order": "antiferromagnetic", "kind_of_order_is_decided_in_this_method": true, "net_moment_μB_per_formula_unit": 0.0, "dimensions_of_bonding": 3, "is_polar": false, "nearest_neighbours_Å": {"Rh–O": 1.92, "In–O": 2.13, "Ca–O": 2.3}, "neighbours": {"Ca": "8 O at 2.30 to 2.79 Å [1 more O at 3.28 Å]", "In": "6 O (2 at 2.13, 2 at 2.15 and 2 at 2.18 Å) [InO₆ octahedron, angles 86 to 94°]", "Rh": "6 O (2 at 1.92 and 4 at 1.99 Å) [RhO₆ octahedron]", "O1": "1 Rh at 1.99 Å, 1 In at 2.13 Å and 2 Ca at 2.30 and 2.35 Å", "O2": "1 Rh at 1.92 Å, 1 In at 2.18 Å and 3 Ca (1 at 2.35, 1 at 2.62 and 1 at 2.75 Å)", "O3": "1 Rh at 1.99 Å, 1 In at 2.15 Å and 3 Ca (1 at 2.33, 1 at 2.55 and 1 at 2.79 Å)"}, "shortest_distances_of_other_pairs_Å": {"Ca–In": 3.18, "Ca–Rh": 3.18, "Ca–Ca": 3.83, "In–Rh": 3.92}, "lowest_mixture_of_other_formulas": [{"formula": "Ca5Rh3O12", "space_group": "P-62m", "share_of_atoms": 0.667, "formation_energy_eV_per_atom": -2.113, "structure_is_from": "our own calculations"}, {"formula": "CaIn2O4", "space_group": "Pnma", "share_of_atoms": 0.233, "formation_energy_eV_per_atom": -2.264, "structure_is_by_analogy": true}, {"formula": "In2O3", "space_group": "Ia-3", "share_of_atoms": 0.083, "formation_energy_eV_per_atom": -1.851, "structure_is_from": "the Materials Project"}, {"formula": "O2", "space_group": "C2/m", "share_of_atoms": 0.017, "formation_energy_eV_per_atom": -0.028, "structure_is_from": "the Materials Project"}], "energy_above_that_mixture_meV_per_atom": 45}, "structure": {"cell": {"a": 5.442, "b": 5.697, "c": 9.481, "beta": 124.3}, "sites": [["Ca", "4e", 0.2639, 0.0602, 0.7498], ["In", "2a", 0, 0, 0], ["Rh", "2d", 0.5, 0, 0.5], ["O", "4e", 0.1531, 0.045, 0.2602], ["O", "4e", 0.2625, 0.6842, 0.0491], ["O", "4e", 0.3771, 0.2102, 0.0616]], "relaxed_in": "r²SCAN", "before_relaxation": {"source": "a calculated one from the Alexandria database", "space_group": "P2_1/c", "cell": {"a": 5.522, "b": 5.761, "c": 9.627, "beta": 124.62}, "sites": [["Ca", "4e", 0.2649, 0.0609, 0.7484], ["In", "2a", 0, 0, 0], ["Rh", "2d", 0.5, 0, 0.5], ["O", "4e", 0.1503, 0.0444, 0.2618], ["O", "4e", 0.261, 0.687, 0.0541], ["O", "4e", 0.3809, 0.2109, 0.0628]]}}, "notes_on_the_results": {"notes": ["Through its 8 O, Ca shares faces with 1 In and 1 Rh, edges with 4 Ca, 2 In and 2 Rh, and corners with 6 Ca, 1 In and 1 Rh. Through its 6 O, In shares faces with 2 Ca, edges with 4 Ca, and corners with 2 Ca and 6 Rh. Through its 6 O, Rh shares faces with 2 Ca, edges with 4 Ca, and corners with 2 Ca and 6 In.", "The formation energy is relative to fcc Ca, tetragonal In, fcc Rh and O₂ molecules.", "Without a U, the gap in r²SCAN of a compound with moments on an open d shell can be several times too narrow."]}, "run_times": {"relaxation_and_ground_state": ["The learned potential PET-MAD, first guess at the structure, which DFT may not use (20 atoms): 11 s on 4 vCPUs (Intel Xeon).", "r²SCAN single point (20 atoms, 36 k-points, spin-polarised): 20 s on 4 vCPUs (AMD EPYC).", "r²SCAN relaxation (20 atoms, 160 k-points, spin-polarised, 8 steps): 58 s on 16 vCPUs (AMD EPYC).", "r²SCAN single point, 16 runs: from 7 s (20 atoms, 120 k-points, light settings) to 1.7 min (40 atoms, 200 k-points, spin-polarised) on 16 vCPUs (AMD EPYC), summing to 7.2 min.", "r²SCAN relaxation (40 atoms, 36 k-points, spin-polarised, 5 steps): 38 s on 16 vCPUs (AMD EPYC).", "r²SCAN single point with band energies, 2 runs (40 atoms, 200 k-points, spin-polarised): 1.9 min (bands at 22 k-points) and 3.5 min (bands at 176 k-points) on 16 vCPUs (AMD EPYC).", "Together these used 3.8 vCPU-hours."]}}